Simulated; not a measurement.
{"formula": "Dy2O3", "space_group": "Ia-3", "property": "a dopant's or impurity's charge states, levels and formation energy", "of": {"defect": "interstitial Ta"}, "series": ["Guests between the atoms in Dy2O3 (Ia-3)", "Ta between the atoms in different crystals"], "results": {"r²SCAN": {"method": {"name": "r²SCAN supercell at one k-point, searched from several starting structures in PBEsol, corrected for its size, and set against HSE06's band edges, with the energies of the states that are stable or nearly so from a larger supercell of 160 atoms", "program": "VASP 6.6.1 for the supercells and the alignment of the band edges, and our DFT code for the host's permittivities, gap in HSE06 and competing phases, with our own scripts for the search, the relaxations and the size correction", "known_error": "As it's run here, against 10 measured levels of interstitials (all in Si or Ge), this method was 0.08 eV off on average, or 7% of the gap (18% at worst), where guessing mid-gap is 27% off. Any that it didn't find in the gap (2) count as at its edge. That passed our mark. As it's run here, against 33 measured levels of 4d and 5d metals on a site (21 in Si or Ge), this method was 0.18 eV off on average, or 14% of the gap (35% at worst), and mostly too high, where guessing mid-gap is 26% off. Any that it didn't find in the gap (5) count as at its edge. That passed our mark. The tests of the method as it's run here weren't blind: the calculation, and our rules for which values count, were refined after results on those cases had been seen, though nothing was fitted to them. Formation energies were checked only for 8 interstitial 3d metals in Si, and were 0.43 eV (16%) from measured ones on average, and mostly too low.", "formation_energies": "They are VASP's, all lowered by 0.34 eV, which is our DFT code's difference from it on single points at a charge of +5, each with its own elements. That is because VASP's PAW files here are lighter. For these runs in our DFT code, VASP's structures were stretched evenly by 0.67% in length, to its own lattice for this crystal. The codes' difference can change with the guest's valence and bonds, so at another charge most of that shift may not apply."}, "values": {"host_band_gap_in_HSE06_eV": 5.45, "stable_charges": [5, 4, 3, 2, 1, 0, -1], "transition_levels": [{"charges": "+5/+4", "above_valence_band_eV": 2.77, "below_conduction_band_eV": 2.68}, {"charges": "+4/+3", "above_valence_band_eV": 3.08, "below_conduction_band_eV": 2.37}, {"charges": "+3/+2", "above_valence_band_eV": 3.15, "below_conduction_band_eV": 2.31}, {"charges": "+2/+1", "above_valence_band_eV": 4.2, "below_conduction_band_eV": 1.25}, {"charges": "+1/0", "above_valence_band_eV": 4.52, "below_conduction_band_eV": 0.93}, {"charges": "0/-1", "above_valence_band_eV": 5.03, "below_conduction_band_eV": 0.43}], "formation_energy_with_fermi_level_at_valence_band_top_eV": {"+5": -11.51, "+4": -8.73, "+3": -5.66, "+2": -2.51, "+1": 1.69, "0": 6.21, "-1": 11.24, "-3": 22.45}, "formation_energy_with_fermi_level_in_mid_gap_eV": 2.12, "growth_for_these_energies": {"favours_the_defect": "most", "chemical_potentials_from_elements_at_0_K_eV": {"Ta": 0.0}, "in_equilibrium_with": ["elemental Ta"]}, "unpaired_electrons": {"+5": 0, "+4": 1, "+3": 2, "+2": 3, "+1": 2, "0": 1, "-1": 0}}, "bader_charges": {"method": "Bader's partition of r²SCAN's density in our DFT code, on VASP's structures and spins, in units of e. They are usually much smaller than formal charges. For these runs in our DFT code, VASP's structures were stretched evenly by 0.67% in length, to its own lattice for this crystal.", "by_the_cell's_charge": {"+5": {"guest": 2.89, "nearest_neighbours": [{"element": "O", "count": 6, "mean_charge": -1.36, "in_the_perfect_crystal": -1.44}]}, "+4": {"guest": 2.55, "nearest_neighbours": [{"element": "O", "count": 6, "mean_charge": -1.38, "in_the_perfect_crystal": -1.44}]}, "+3": {"guest": 2.07, "nearest_neighbours": [{"element": "O", "count": 6, "mean_charge": -1.4, "in_the_perfect_crystal": -1.44}]}, "+2": {"guest": 1.56, "nearest_neighbours": [{"element": "O", "count": 6, "mean_charge": -1.42, "in_the_perfect_crystal": -1.44}]}, "+1": {"guest": 1.24, "nearest_neighbours": [{"element": "O", "count": 6, "mean_charge": -1.42, "in_the_perfect_crystal": -1.44}]}, "0": {"guest": 0.96, "nearest_neighbours": [{"element": "O", "count": 6, "mean_charge": -1.43, "in_the_perfect_crystal": -1.44}]}, "−1": {"guest": 0.57, "nearest_neighbours": [{"element": "Dy", "count": 6, "mean_charge": 1.97, "in_the_perfect_crystal": 2.16}, {"element": "O", "count": 6, "mean_charge": -1.43, "in_the_perfect_crystal": -1.44}]}}}, "second_code": {"method": "Our DFT code repeated the stable states in r²SCAN as single points on VASP's structures and spins, with its own PAW files and its own energies of the elements. It then searched each for a lower electronic state, with the spin free and the atoms held. The structures, the band edges, any change in a larger supercell and any hydrogen-like estimate are taken from the first calculation, so those aren't checked. For these runs in our DFT code, VASP's structures were stretched evenly by 0.67% in length, to its own lattice for this crystal.", "levels_above_valence_band": {"(+5/+4)": {"VASP_eV": 2.77, "dft_eV": 2.82, "difference_as_percent_of_the_gap": 0.9}, "(+4/+3)": {"VASP_eV": 3.08, "dft_eV": 3.1, "difference_as_percent_of_the_gap": 0.4}, "(+3/+2)": {"VASP_eV": 3.15, "dft_eV": 3.17, "difference_as_percent_of_the_gap": 0.5}, "(+2/+1)": {"VASP_eV": 4.2, "dft_eV": 4.17, "difference_as_percent_of_the_gap": -0.5}, "(+1/0)": {"VASP_eV": 4.52, "dft_eV": 4.47, "difference_as_percent_of_the_gap": -1.0}, "(0/−1)": {"VASP_eV": 5.03, "dft_eV": 4.97, "difference_as_percent_of_the_gap": -1.0}}, "formation_energy_from_the_elements_in_mid_gap": {"dft_eV": 2.12, "difference_as_percent": -13.7}, "search_by_charge": {"+5": "It found no state more than 0.05 eV lower.", "+4": "It found no state more than 0.05 eV lower.", "+3": "It found no state more than 0.05 eV lower.", "+2": "It found no state more than 0.05 eV lower.", "+1": "It found no state more than 0.05 eV lower.", "0": "It found no state more than 0.05 eV lower.", "−1": "It found no state more than 0.05 eV lower."}}, "g0w0": {"method": "Our DFT code ran G₀W₀ from r²SCAN, without spin–orbit coupling, on the host's own cell, with a k-mesh of 2×2×2, and on the defect's closed shells, with the supercell's 80 sites and one k-point. A closed shell's quasiparticle gives the level with the atoms held, and our own code corrects that for the cell's size, taking its charge as a point. VASP's energy of the relaxation that follows is added where an electron leaves, and subtracted where one arrives. A level that takes several electrons at once is the mean of its steps. These levels weren't converged in the cell's size or checked against measurements, and a d or f level can depend strongly on the functional from which G₀W₀ starts.", "host's_gap_eV": 5.9, "levels": {"(+5/+4)": {"r²SCAN's_level_as_percent_of_HSE06's_gap": 51, "G₀W₀'s_level_above_its_valence_band_eV": 2.96, "as_percent_of_its_gap": 50, "steps": [{"from_charge": 5, "to_charge": 4, "G₀W₀'s_level_with_the_atoms_held_eV": 3.91, "r²SCAN's_relaxation_energy_eV": 0.95, "change_in_a_larger_supercell_eV": 0.01}]}, "(0/−1)": {"r²SCAN's_level_as_percent_of_HSE06's_gap": 92, "G₀W₀'s_level_above_its_valence_band_eV": 5.2, "as_percent_of_its_gap": 88, "steps": [{"from_charge": -1, "to_charge": 0, "G₀W₀'s_level_with_the_atoms_held_eV": 4.5, "r²SCAN's_relaxation_energy_eV": 0.72, "change_in_a_larger_supercell_eV": -0.02}]}}}}, "HSE06": {"method": {"name": "HSE06 supercell at one k-point, with the atoms relaxed from where r²SCAN left them after a search in PBEsol, and corrected for its size, with r²SCAN's changes of energy in a larger supercell of 160 atoms", "program": "Our DFT code, after the semilocal runs in VASP 6.6.1, with our own scripts for the search, the relaxations and the size correction", "known_error": "As it's run here, against 9 measured levels of interstitials (all in Si or Ge), this method was 0.13 eV off on average, or 12% of the gap (28% at worst), where guessing mid-gap is 26% off. Any that it didn't find in the gap (2) count as at its edge. That missed our pass mark, since it lacked over a fifth of the levels. It gave no value for 1 more. As it's run here, against 33 measured levels of 4d and 5d metals on a site (21 in Si or Ge), this method was 0.12 eV off on average, or 10% of the gap (32% at worst), and mostly too high, where guessing mid-gap is 26% off. Any that it didn't find in the gap (6) count as at its edge. That passed our mark. The tests of the method as it's run here weren't blind: the calculation, and our rules for which values count, were refined after results on those cases had been seen, though nothing was fitted to them."}, "values": {"host_band_gap_eV": 5.46, "stable_charges": [5, 4, 3, 2, 1, 0, -1], "transition_levels": [{"charges": "+5/+4", "above_valence_band_eV": 2.77, "below_conduction_band_eV": 2.69}, {"charges": "+4/+3", "above_valence_band_eV": 3.01, "below_conduction_band_eV": 2.45}, {"charges": "+3/+2", "above_valence_band_eV": 3.15, "below_conduction_band_eV": 2.32}, {"charges": "+2/+1", "above_valence_band_eV": 4.21, "below_conduction_band_eV": 1.25}, {"charges": "+1/0", "above_valence_band_eV": 4.58, "below_conduction_band_eV": 0.88}, {"charges": "0/-1", "above_valence_band_eV": 5.09, "below_conduction_band_eV": 0.37}], "capture_of_a_carrier": {"charge_before": 4, "captures": "hole", "zero_phonon_line_eV": 2.77, "relaxation_energy_eV": 1.14, "mean_phonon_energy_meV": 63, "huang_rhys_factor": 18.2, "classical_barrier_to_nonradiative_capture_eV": 0.59, "emission_peak_if_radiative_eV": 1.63, "emission_width_at_300_K_eV": 0.69}}}, "DD-RSH-CAM": {"method": {"name": "DD-RSH-CAM supercell at one k-point, with the atoms relaxed from where r²SCAN left them after a search in PBEsol, and corrected for its size, with r²SCAN's changes of energy in a larger supercell of 160 atoms", "program": "Our DFT code, after the semilocal runs in VASP 6.6.1, with our own scripts for the search, the relaxations and the size correction", "known_error": "As it's run here, against 9 measured levels of interstitials (all in Si or Ge), this method was 0.23 eV off on average, or 20% of the gap (54% at worst), and mostly too high, where guessing mid-gap is 26% off. Any that it didn't find in the gap (2) count as at its edge. That missed our pass mark, since it lacked over a fifth of the levels. It gave no value for 1 more. As it's run here, against 31 measured levels of 4d and 5d metals on a site (21 in Si or Ge), this method was 0.17 eV off on average, or 13% of the gap (32% at worst), and mostly too high, where guessing mid-gap is 25% off. Any that it didn't find in the gap (6) count as at its edge. That passed our mark. It gave no value for 2 more. The tests of the method as it's run here weren't blind: the calculation, and our rules for which values count, were refined after results on those cases had been seen, though nothing was fitted to them."}, "values": {"host_band_gap_eV": 6.73, "stable_charges": null, "transition_levels": [{"charges": "+5/+4", "above_valence_band_eV": 3.66, "below_conduction_band_eV": 3.07}, {"charges": "+4/+3", "above_valence_band_eV": 3.85, "below_conduction_band_eV": 2.88}, {"charges": "+3/+2", "above_valence_band_eV": 4.05, "below_conduction_band_eV": 2.67}, {"charges": "+2/+1", "above_valence_band_eV": 5.29, "below_conduction_band_eV": 1.43}, {"charges": "+1/0", "above_valence_band_eV": 5.65, "below_conduction_band_eV": 1.08}, {"charges": "0/-1", "above_valence_band_eV": 6.1, "below_conduction_band_eV": 0.62}, {"charges": "-1/-3", "above_valence_band_eV": null, "below_conduction_band_eV": null}], "capture_of_a_carrier": {"charge_before": 4, "captures": "hole", "zero_phonon_line_eV": 3.66, "relaxation_energy_eV": 1.19, "mean_phonon_energy_meV": 67, "huang_rhys_factor": 17.7, "classical_barrier_to_nonradiative_capture_eV": 1.29, "emission_peak_if_radiative_eV": 2.47, "emission_width_at_300_K_eV": 0.71}}}}, "formation_energy_from_the_elements_in_mid_gap": {"about": "The guest comes from its element at 0 K, and any atom that it replaces returns to its own, so no compound limits their chemical potentials. The Fermi level is in the middle of HSE06's gap, and each method has its own lowest charge there. The elements have r²SCAN's structures and magnetic orders in each method, but for weak moments and moves worth under 0.05 eV, and any change that r²SCAN found in a larger supercell is added in each. Unless it's noted otherwise, the r²SCAN and rev-vdW-DF2 values are VASP's, shifted by our DFT code's difference from it on single points in r²SCAN. The HSE06 value comes from the same code and supercells as its levels, with no dispersion forces. The rev-vdW-DF2 value comes from single points in VASP on r²SCAN's structures and spins, at each charge within 0.5 eV of the lowest in r²SCAN. HSE06's and rev-vdW-DF2's formation energies haven't been checked against measurements. The shift of VASP's values is 0.34 eV downwards.", "r²SCAN": {"program": "VASP, shifted towards our DFT code", "charge": 5, "energy_eV": 2.12}, "HSE06": {"no_value": "It isn't settled in this method."}, "rev-vdW-DF2": {"program": "VASP, shifted towards our DFT code", "charge": 5, "energy_eV": 2.54}, "agreement": {"on_the_sign": "they agree", "spread_eV": 0.42, "spread_as_percent_of_the_mean_size": 18}}, "explaining_quantities": {"about": "These are for the first supercell, and the charges that came out stable, except those whose energy is only an estimate. Each functional relaxes from the last one's structure, and stops once it's predicted to gain under 8 meV more (16 in r²SCAN, after its first step), so distances may be a few hundredths of an Å off its own minimum, or still the last one's. One k-point can split bonds that should be equal, by as much as 6% for a soft centre in a narrow gap, and so a splitting of that size doesn't show a real distortion. A guest's move off its site may be false too. Orbitals are Kohn–Sham ones at the supercell's one k-point, which misses the band edges, and count from that functional's own valence-band top with no correction for the cell's charge, so they aren't transition levels. The nearest atoms needn't all be bonded.", "host_band_edges_on_r²SCAN's_structure_with_the_mean_potentials_aligned": {"r²SCAN": {"valence_band_top_eV": 0.0, "conduction_band_bottom_eV": 4.52}, "HSE06": {"valence_band_top_eV": -0.75, "conduction_band_bottom_eV": 4.7}}, "host_static_permittivity_in_r²SCAN_principal_values": [12.7, 12.7, 12.7], "r²SCAN": {"moments_and_shares": "within VASP's atomic spheres", "by_charge": {"+5": {"nearest_atoms_Å": {"O": [1.99, 1.99, 1.99, 2.05, 2.05, 2.06]}, "largest_move_of_a_host_atom_Å": 0.76, "the_cell's_moment_μB": 0, "highest_filled_orbital": {"eV": -0.17, "percent_on_the_guest": 0}, "lowest_empty_orbital": {"eV": 3.53, "percent_on_the_guest": 49}}, "+4": {"nearest_atoms_Å": {"O": [2.04, 2.04, 2.04, 2.13, 2.13, 2.13]}, "largest_move_of_a_host_atom_Å": 0.67, "the_cell's_moment_μB": 1, "moment_on_the_guest_μB": 0.51, "highest_filled_orbital": {"eV": 2.52, "percent_on_the_guest": 49}, "lowest_empty_orbital": {"eV": 3.75, "percent_on_the_guest": 56}}, "+3": {"nearest_atoms_Å": {"O": [2.13, 2.13, 2.14, 2.14, 2.14, 2.14]}, "largest_move_of_a_host_atom_Å": 0.27, "the_cell's_moment_μB": 2, "moment_on_the_guest_μB": 1.11, "highest_filled_orbital": {"eV": 2.47, "percent_on_the_guest": 57}, "lowest_empty_orbital": {"eV": 3.58, "percent_on_the_guest": 69}}, "+2": {"nearest_atoms_Å": {"O": [2.21, 2.21, 2.21, 2.21, 2.21, 2.21]}, "largest_move_of_a_host_atom_Å": 0.21, "the_cell's_moment_μB": 3, "moment_on_the_guest_μB": 1.63, "highest_filled_orbital": {"eV": 2.61, "percent_on_the_guest": 64}, "lowest_empty_orbital": {"eV": 4.04, "percent_on_the_guest": 44}}, "+1": {"nearest_atoms_Å": {"O": [2.25, 2.25, 2.25, 2.25, 2.25, 2.25]}, "largest_move_of_a_host_atom_Å": 0.2, "the_cell's_moment_μB": 2, "moment_on_the_guest_μB": 1.04, "highest_filled_orbital": {"eV": 3.6, "percent_on_the_guest": 49}, "lowest_empty_orbital": {"eV": 4.03, "percent_on_the_guest": 44}}, "0": {"nearest_atoms_Å": {"O": [2.28, 2.28, 2.28, 2.28, 2.28, 2.28], "Dy": [2.81, 2.81, 2.81, 2.81, 2.81, 2.81]}, "largest_move_of_a_host_atom_Å": 0.14, "the_cell's_moment_μB": 1, "moment_on_the_guest_μB": 0.43, "highest_filled_orbital": {"eV": 3.68, "percent_on_the_guest": 47}, "lowest_empty_orbital": {"eV": 4.53, "percent_on_the_guest": 38}}, "-1": {"nearest_atoms_Å": {"O": [2.31, 2.31, 2.31, 2.32, 2.32, 2.32], "Dy": [2.76, 2.77, 2.77, 2.77, 2.78, 2.79]}, "largest_move_of_a_host_atom_Å": 0.12, "the_cell's_moment_μB": 0, "highest_filled_orbital": {"eV": 3.74, "percent_on_the_guest": 43}, "lowest_empty_orbital": {"eV": 4.84, "percent_on_the_guest": 2}}}}, "HSE06": {"moments_and_shares": "Hirshfeld's and Voronoi's, in our DFT code", "by_charge": {"+5": {"nearest_atoms_Å": {"O": [1.97, 1.98, 1.98, 2.04, 2.04, 2.04]}, "largest_move_of_a_host_atom_Å": 0.76, "the_cell's_moment_μB": 0, "highest_filled_orbital": {"eV": -0.18, "percent_on_the_guest": 0}, "lowest_empty_orbital": {"eV": 4.6, "percent_on_the_guest": 32}}, "+4": {"nearest_atoms_Å": {"O": [2.03, 2.03, 2.03, 2.12, 2.12, 2.12]}, "largest_move_of_a_host_atom_Å": 0.68, "the_cell's_moment_μB": 1, "moment_on_the_guest_μB": 0.53, "highest_filled_orbital": {"eV": 2.95, "percent_on_the_guest": 43}, "lowest_empty_orbital": {"eV": 4.84, "percent_on_the_guest": 38}}, "+3": {"nearest_atoms_Å": {"O": [2.11, 2.11, 2.12, 2.12, 2.13, 2.13]}, "largest_move_of_a_host_atom_Å": 0.28, "the_cell's_moment_μB": 2, "moment_on_the_guest_μB": 1.12, "highest_filled_orbital": {"eV": 2.87, "percent_on_the_guest": 46}, "lowest_empty_orbital": {"eV": 4.73, "percent_on_the_guest": 51}}, "+2": {"nearest_atoms_Å": {"O": [2.2, 2.2, 2.2, 2.2, 2.2, 2.2]}, "largest_move_of_a_host_atom_Å": 0.21, "the_cell's_moment_μB": 3, "moment_on_the_guest_μB": 1.75, "highest_filled_orbital": {"eV": 3.03, "percent_on_the_guest": 55}, "lowest_empty_orbital": {"eV": 5.13, "percent_on_the_guest": 34}}, "+1": {"nearest_atoms_Å": {"O": [2.24, 2.24, 2.24, 2.24, 2.24, 2.24]}, "largest_move_of_a_host_atom_Å": 0.2, "the_cell's_moment_μB": 2, "moment_on_the_guest_μB": 1.15, "highest_filled_orbital": {"eV": 4.05, "percent_on_the_guest": 45}, "lowest_empty_orbital": {"eV": 5.16, "percent_on_the_guest": 35}}, "0": {"nearest_atoms_Å": {"O": [2.27, 2.27, 2.27, 2.27, 2.27, 2.27], "Dy": [2.8, 2.81, 2.81, 2.81, 2.81, 2.81]}, "largest_move_of_a_host_atom_Å": 0.15, "the_cell's_moment_μB": 1, "moment_on_the_guest_μB": 0.54, "highest_filled_orbital": {"eV": 4.14, "percent_on_the_guest": 45}, "lowest_empty_orbital": {"eV": 5.6, "percent_on_the_guest": 27}}, "-1": {"nearest_atoms_Å": {"O": [2.31, 2.31, 2.31, 2.31, 2.31, 2.31], "Dy": [2.77, 2.77, 2.77, 2.78, 2.78, 2.78]}, "largest_move_of_a_host_atom_Å": 0.12, "the_cell's_moment_μB": 0, "highest_filled_orbital": {"eV": 4.36, "percent_on_the_guest": 39}, "lowest_empty_orbital": {"eV": 5.79, "percent_on_the_guest": 1}}}}, "DD-RSH-CAM": {"moments_and_shares": "Hirshfeld's and Voronoi's, in our DFT code", "by_charge": {"+5": {"is_settled": false, "nearest_atoms_Å": {"O": [1.97, 1.97, 1.97, 2.03, 2.03, 2.03]}, "largest_move_of_a_host_atom_Å": 0.76, "the_cell's_moment_μB": 0, "highest_filled_orbital": {"eV": -0.18, "percent_on_the_guest": 0}, "lowest_empty_orbital": {"eV": 5.97, "percent_on_the_guest": 29}}, "+4": {"is_settled": false, "nearest_atoms_Å": {"O": [2.02, 2.02, 2.02, 2.11, 2.11, 2.11]}, "largest_move_of_a_host_atom_Å": 0.68, "the_cell's_moment_μB": 1, "moment_on_the_guest_μB": 0.56, "highest_filled_orbital": {"eV": 3.3, "percent_on_the_guest": 46}, "lowest_empty_orbital": {"eV": 6.29, "percent_on_the_guest": 34}}, "+3": {"is_settled": false, "nearest_atoms_Å": {"O": [2.11, 2.11, 2.12, 2.12, 2.12, 2.12]}, "largest_move_of_a_host_atom_Å": 0.28, "the_cell's_moment_μB": 2, "moment_on_the_guest_μB": 1.17, "highest_filled_orbital": {"eV": 3.18, "percent_on_the_guest": 48}, "lowest_empty_orbital": {"eV": 6.21, "percent_on_the_guest": 49}}, "+2": {"is_settled": false, "nearest_atoms_Å": {"O": [2.19, 2.19, 2.19, 2.19, 2.19, 2.19]}, "largest_move_of_a_host_atom_Å": 0.21, "the_cell's_moment_μB": 3, "moment_on_the_guest_μB": 1.81, "highest_filled_orbital": {"eV": 3.37, "percent_on_the_guest": 56}, "lowest_empty_orbital": {"eV": 6.65, "percent_on_the_guest": 31}}, "+1": {"is_settled": false, "nearest_atoms_Å": {"O": [2.23, 2.23, 2.24, 2.24, 2.24, 2.24]}, "largest_move_of_a_host_atom_Å": 0.19, "the_cell's_moment_μB": 2, "moment_on_the_guest_μB": 1.19, "highest_filled_orbital": {"eV": 4.62, "percent_on_the_guest": 46}, "lowest_empty_orbital": {"eV": 6.67, "percent_on_the_guest": 33}}, "0": {"is_settled": false, "nearest_atoms_Å": {"O": [2.27, 2.27, 2.27, 2.27, 2.27, 2.27], "Dy": [2.8, 2.8, 2.8, 2.8, 2.8, 2.81]}, "largest_move_of_a_host_atom_Å": 0.14, "the_cell's_moment_μB": 1, "moment_on_the_guest_μB": 0.54, "highest_filled_orbital": {"eV": 4.65, "percent_on_the_guest": 46}, "lowest_empty_orbital": {"eV": 6.96, "percent_on_the_guest": 18}}, "-1": {"is_settled": false, "nearest_atoms_Å": {"O": [2.31, 2.31, 2.31, 2.31, 2.31, 2.31], "Dy": [2.77, 2.77, 2.77, 2.77, 2.77, 2.77]}, "largest_move_of_a_host_atom_Å": 0.11, "the_cell's_moment_μB": 0, "highest_filled_orbital": {"eV": 4.93, "percent_on_the_guest": 39}, "lowest_empty_orbital": {"eV": 7.1, "percent_on_the_guest": 1}}, "-3": {"is_settled": false, "nearest_atoms_Å": {"O": [2.25, 2.25, 2.28, 2.3, 2.32, 2.32], "Dy": [2.77, 2.77, 2.78, 2.79]}, "largest_move_of_a_host_atom_Å": 0.22, "the_cell's_moment_μB": 2, "moment_on_the_guest_μB": -0.01, "highest_filled_orbital": {"eV": 4.9, "percent_on_the_guest": 26}, "lowest_empty_orbital": {"eV": 7.0, "percent_on_the_guest": 1}}}}}, "structure": {"host": {"relaxed_in": "r²SCAN", "relaxed_by": "VASP 6.6.1", "cell": {"a": 10.599}, "sites": [["Dy", "8a", 0, 0, 0], ["Dy", "24d", 0.2823, 0, 0.25], ["O", "48e", 0.0986, 0.1412, 0.6295]], "starting_structure": "a calculated one from the Materials Project"}, "defect_in_r²SCAN": {"supercell_vectors_Å": [[0.0, 0.0, -10.599], [0.0, 10.599, 0.0], [10.599, 0.0, 0.0]], "the_16_nearest_atoms_from_the_guest_by_charge_Å": {"+5": [["O", -0.07, 0.03, -1.99], ["O", -0.03, -1.99, 0.07], ["O", 1.99, 0.06, 0.03], ["O", 0.13, 2.04, 0.12], ["O", -2.04, 0.11, -0.13], ["O", -0.11, -0.13, 2.05], ["Dy", -1.62, 1.94, -1.45], ["Dy", 1.45, 1.61, 1.94], ["Dy", -1.94, -1.45, 1.62], ["Dy", 1.69, -1.69, -1.69], ["O", 0.16, -2.82, -2.71], ["O", 2.71, -0.16, -2.82], ["O", 2.82, -2.71, -0.16], ["O", -3.0, 0.17, 2.66], ["O", -2.66, 3.0, 0.16], ["O", -0.16, 2.66, 3.0]], "+4": [["O", -0.14, -2.02, -0.2], ["O", -0.2, 0.14, 2.03], ["O", 2.03, 0.21, -0.14], ["O", 0.11, 2.12, -0.14], ["O", -0.14, -0.12, -2.12], ["O", -2.12, 0.14, 0.12], ["Dy", 1.58, -1.58, 1.58], ["Dy", -1.98, -1.38, -1.64], ["Dy", 1.38, 1.64, -1.98], ["Dy", -1.65, 1.98, 1.38], ["O", 2.76, -2.64, 0.1], ["O", 2.64, -0.1, 2.77], ["O", 0.1, -2.76, 2.65], ["Dy", 3.52, -1.23, -1.49], ["Dy", -1.49, -3.52, 1.23], ["Dy", 1.23, 1.49, 3.53]], "+3": [["O", -1.26, 1.43, 0.95], ["O", 1.26, -1.43, -0.95], ["O", -1.43, -0.96, -1.26], ["O", 1.44, 0.96, 1.26], ["O", 0.97, 1.26, -1.44], ["O", -0.97, -1.26, 1.44], ["Dy", 0.31, 2.89, 0.02], ["Dy", -0.31, -2.9, -0.02], ["Dy", -2.9, -0.02, 0.31], ["Dy", 2.9, 0.02, -0.31], ["Dy", -0.02, 0.3, 2.9], ["Dy", 0.02, -0.3, -2.9], ["O", -3.75, 1.15, -1.3], ["O", 3.75, -1.15, 1.3], ["O", -1.3, 3.75, -1.15], ["O", 1.3, -3.75, 1.15]], "+2": [["O", -1.46, -1.1, -1.25], ["O", 1.46, 1.1, 1.25], ["O", -1.25, 1.46, 1.1], ["O", 1.25, -1.46, -1.1], ["O", 1.1, 1.25, -1.46], ["O", -1.1, -1.25, 1.46], ["Dy", 0.32, 2.86, 0.02], ["Dy", -0.01, 0.32, 2.86], ["Dy", 0.01, -0.32, -2.86], ["Dy", -0.32, -2.86, -0.02], ["Dy", 2.86, 0.01, -0.32], ["Dy", -2.86, -0.02, 0.32], ["O", -1.3, 3.73, -1.15], ["O", -3.74, 1.15, -1.3], ["O", 1.3, -3.74, 1.15], ["O", 3.74, -1.15, 1.3]], "+1": [["O", 1.27, -1.48, -1.12], ["O", -1.49, -1.12, -1.25], ["O", -1.26, 1.48, 1.12], ["O", 1.49, 1.12, 1.25], ["O", 1.14, 1.26, -1.48], ["O", -1.14, -1.26, 1.48], ["Dy", 0.02, -0.31, -2.8], ["Dy", -0.02, 0.31, 2.81], ["Dy", -0.32, -2.81, 0.0], ["Dy", 0.32, 2.81, 0.01], ["Dy", 2.84, 0.02, -0.32], ["Dy", -2.85, -0.02, 0.33], ["O", -1.15, 1.3, -3.73], ["O", -3.74, 1.15, -1.3], ["O", 1.15, -1.3, 3.73], ["O", 3.74, -1.15, 1.3]], "0": [["O", 1.15, 1.27, -1.5], ["O", 1.27, -1.5, -1.15], ["O", -1.15, -1.27, 1.5], ["O", -1.5, -1.15, -1.27], ["O", 1.5, 1.15, 1.27], ["O", -1.27, 1.5, 1.15], ["Dy", 0.01, -0.32, -2.79], ["Dy", 0.32, 2.79, 0.01], ["Dy", -0.32, -2.79, -0.01], ["Dy", 2.79, 0.01, -0.32], ["Dy", -2.79, -0.01, 0.32], ["Dy", -0.01, 0.32, 2.79], ["O", -1.3, 3.73, -1.16], ["O", -1.16, 1.3, -3.73], ["O", -3.73, 1.16, -1.3], ["O", 1.3, -3.73, 1.16]], "-1": [["O", -1.53, -1.21, -1.25], ["O", 1.26, -1.53, -1.2], ["O", 1.21, 1.26, -1.52], ["O", -1.2, -1.25, 1.54], ["O", -1.25, 1.53, 1.22], ["O", 1.53, 1.21, 1.26], ["Dy", -0.02, -0.3, -2.74], ["Dy", -0.3, -2.75, 0.03], ["Dy", -2.75, 0.02, 0.32], ["Dy", 2.76, -0.02, -0.3], ["Dy", 0.31, 2.76, -0.01], ["Dy", 0.02, 0.3, 2.77], ["O", -1.16, 1.3, -3.75], ["O", -3.76, 1.16, -1.29], ["O", -1.3, 3.77, -1.15], ["O", 1.31, -3.76, 1.17]]}}}, "notes": {"on all the methods": ["Charges from +5 to −3 were calculated, in a supercell of 80 atoms whose images lie 10.6 Å apart. There, at one mean-value k-point, away from Γ, VASP relaxed 136 defect structures with PBEsol, and then, with r²SCAN, the best at each charge that the defect held. A relaxation stops, often at its first step in the second functional, once it is predicted to gain under 4 meV more in the first or 8 meV in the second (16 after its first step), and that gain is counted. One that runs out of steps may have up to 50 meV left. The size correction (after Kumagai and Oba) uses a static permittivity of 12.7. Of the structures in PBEsol, 96 began from random places, at charges of +5, +4, +3, +2, +1, 0, −1 and −3. Where PBEsol left other forms near the best there, the lowest few were relaxed in r²SCAN too. That stage, with its finds carried to nearby charges, lowered the first supercell's own state by 0.11 eV at −3. Since the first supercell's size can decide between close structures, two more of them, at charges of +5 and +4, were relaxed in r²SCAN in a larger one too. So was one that came of relaxing a winner's structure at a nearby charge in the first supercell, at a charge of +3. For the charge +5 such a structure lies 0.44 eV (8% of HSE06's gap) below the earlier choice there, and 0.02 eV below it in the first supercell. It takes that one's place in both cells. For the charge +4 such a structure lies 0.24 eV (4% of HSE06's gap) below the earlier choice there, and 0.03 eV above it in the first supercell. It takes that one's place in both cells. A structure that was replaced didn't go on to the hybrids, in which it could be the lower.", "Only its likeliest places and some random ones were calculated, so a lower one may have been missed.", "A guest that takes a host atom's site, and leaves that atom between the others, can count as this defect too, but the search often misses such forms. The values aren't compared with those of the two as separate defects, which may cost less.", "Only the nearest neighbours are listed, so longer bonds may be left out.", "Every value leaves out spin–orbit coupling, which in r²SCAN narrows the host's gap by 0.02 eV (0%). It is strong in the 5d shell of Ta, so any level or spin that involves that shell is less sure.", "The host was relaxed with its symmetry kept. On a coarser k-mesh that both codes took, VASP's gap with the supercell's PAW files differs from our DFT code's in HSE06 by +0.041 eV (+0.7%), and in DD-RSH-CAM by +0.044 eV (+0.7%). The conduction-band bottom is set by our DFT code's gap, so depths below it from VASP's cells would change by as much against VASP's own.", "DD-RSH-CAM's share of exact exchange comes from the electronic permittivity in r²SCAN, and wasn't made self-consistent. Fitted to the screening in the random-phase approximation on r²SCAN's bands, its inverse range is 1.41 Å⁻¹.", "The search can still miss a lower structure. In 91 settled defects of a random sample, twelve further random starting structures at each charge that they held lowered the least energy at some Fermi level by over 0.1 eV in 11, in r²SCAN's first supercell. The median of those falls was 0.4 eV (17% of the gap), and the largest 1.9 eV. Counting unstable charges too, 27 of 424 states fell by over 0.1 eV. This record's values include no such further random structures.", "Our DFT code ran the hybrids, and any G₀W₀, on VASP's lattice, where its own r²SCAN has this crystal under a pressure of 3.3 GPa. ", "At a charge of −3, the stage with random starts replaced the search's earlier state, for a gain of under 0.5 eV. That earlier state didn't go on to any larger supercell or hybrid, where it could be the lower. ", "To scale any error here, 0.1 eV is 1.8% of this crystal's gap in HSE06. The tests and other runs of ours that the methods' notes cite mostly used earlier builds of the programs."], "on r²SCAN": ["Aligned by the mean electrostatic potential, HSE06's valence-band top lies 0.75 eV below r²SCAN's, and its conduction-band bottom 0.18 eV above r²SCAN's, whose gap is 4.52 eV with the supercell's settings. The 4f electrons of Dy are held in the core, so any band edge, level or trapping that they would bring is left out. Unless it is said below, a deep level stays put while those edges move, so its depth changes by that edge's shift.", "With r²SCAN, VASP also relaxed the states that are stable or nearly so in a larger supercell, of 160 atoms whose images lie 15.0 Å apart, and corrected them likewise. That changed their energies by −0.17 eV at +5, −0.16 eV at +4, +0.05 eV at +3, 0.00 eV at +2, −0.04 eV at +1, −0.02 eV at 0 and −0.04 eV at −1. The results include those changes, while the structures and the relaxation that follows a capture are the first cell's. Any other charge takes the change of the nearest one that was repeated, or of that one's earlier structure where the larger cell chose another. Counting from the valence-band top, and with the structures that the larger cell chose, the first cell alone gave (+5/+4) at 2.76 eV; (+4/+3) at 2.87 eV; (+3/+2) at 3.20 eV; (+2/+1) at 4.25 eV; (+1/0) at 4.50 eV; (0/−1) at 5.04 eV. A still larger cell might move (+4/+3) and the formation energy by up to as much again, either way.", "At a charge of +3, with two unpaired electrons and 66% of the atoms' spin on one Ta, it has 6 O at 2.14 Å. At a charge of +2, with three unpaired electrons and 67% of the atoms' spin on one Ta, it has 6 O at 2.21 Å. At a charge of +4, with one unpaired electron and 84% of the atoms' spin on one Ta and one Dy, it has 6 O at 2.04 to 2.13 Å. At a charge of +1, with two unpaired electrons and 66% of the atoms' spin on one Ta, it has 6 O at 2.25 Å. At a charge of +5, it has 6 O at 1.99 to 2.06 Å, and one Dy atom has moved 0.8 Å away from it.", "Of that relaxation, 0.36 eV is the correction for the cell's size, mostly for the ions' polarisation beyond it. The motion and its forces are only those within the cell. By the forces that set off that motion, the phonons' mean energy is 58 meV, and so the Huang–Rhys factor is 20. That makes the band 0.61 eV wide at half its height in the cold, and 0.68 eV at 300 K. The two states' parabolas cross 0.57 eV up, which is the classical barrier to capture without light. Any error in HSE06's gap passes into these energies. Stiff modes rule the phonons' mean energy, so the Huang–Rhys factor is a lower bound. This isn't the light of a transition within Ta's own d or f shells, which wasn't calculated. The hole is taken from its band's edge, though by this method it first traps itself in this crystal, by 0.48 eV, which would lower the zero-phonon line by as much. In our tests of an earlier version of this method in GaN, emission peaks were 0.15 to 0.9 eV too low, or 4 to 26% of its gap.", "Where Ta has a partly filled d or f shell, its levels are less sure, since r²SCAN misplaces such a shell. At a charge of +5 the correction for the cell's size is 3.9 eV. It takes the charge as a point, and hasn't been tested here at so high a charge, so what rests on that state is less sure than usual.", "With the Fermi level less than 2.30 eV above the valence-band top its energy is below zero, so it would form until it had pushed the Fermi level back.", "The size correction reaches 3.9 eV in the first supercell, so the energy at a charge of +5, +4 and +3 is less sure. The charge +3 is stable by only 0.03 eV, which is within this method's error, so it may not be stable at all. Its structure at a charge of 0 and −1 isn't described here, and may differ by bonds that are broken or made. HSE06 often makes so wide a gap too narrow, by a few tenths of an eV or, in the widest, by over 2 eV, so levels may lie further from one edge or both than is given, and one just inside the true gap may be missed. The edges' error also passes into the formation energies of charged states, and of those with a shallow or localised carrier.", "The chemical potentials rest on energies at 0 K in r²SCAN, by our DFT code, of the elements, the host and any competing phases, each relaxed within its symmetry and searched for lower magnetic states in small cells. Those phases were picked from lists of known and predicted crystals by earlier calculations and learned potentials' estimates, so one may have been missed. Unmeasured cells that seem to be only the host with a little of the guest weren't counted.", "In our DFT code's runs too the 4f electrons of Dy were held in the core, which can put a potential that is counted from the metal some tenths of an eV off."], "on HSE06": ["Our DFT code then relaxed the perfect cell and eight of the defect's structures in HSE06, on the same lattice. The perfect cell's atoms hardly moved. The valence-band top and the gap of 5.46 eV are HSE06's by our DFT code for the crystal's own cell, whose atoms were relaxed likewise, but on a k-mesh and with its symmetry kept. That widened the gap by 0.01 eV. The 4f electrons of Dy are held in the core, so any band edge, level or trapping that they would bring is left out.", "At each structure's end our DFT code searched for a lower electronic state, with the net spin free. The atoms were held in that search, so it can miss a state that is lower only once they have moved. For the states that count it found none more than 0.03 eV lower.", "With r²SCAN, VASP also relaxed the states that are stable or nearly so in a larger supercell, of 160 atoms whose images lie 15.0 Å apart, and corrected them likewise. That changed their energies by −0.17 eV at +5, −0.16 eV at +4, +0.05 eV at +3, 0.00 eV at +2, −0.04 eV at +1, −0.02 eV at 0 and −0.04 eV at −1. HSE06 wasn't run in that cell, and its energies at those charges are given the same changes. A still larger cell might move a level by up to as much again, either way. Any other charge takes the change of the nearest one that was repeated, or of that one's earlier structure where the larger cell chose another.", "At a charge of +3, with two unpaired electrons and 56% of the atoms' spin on one Ta, it has 6 O at 2.12 Å. At a charge of +4, with one unpaired electron and 53% of the atoms' spin on one Ta, it has 6 O at 2.03 to 2.12 Å. At a charge of +2, with three unpaired electrons and 59% of the atoms' spin on one Ta, it has 6 O at 2.20 Å. At a charge of +5, it has 6 O at 1.97 to 2.04 Å, and one Dy atom has moved 0.8 Å away from it. At a charge of +1, with two unpaired electrons and 58% of the atoms' spin on one Ta, it has 6 O at 2.24 Å.", "The defect's own relaxation in HSE06 gained 0.02 eV at +5, 0.03 eV at +4, 0.02 eV at +3, 0.02 eV at +2, 0.01 eV at +1, 0.01 eV at 0, 0.01 eV at −1 and 0.02 eV at −3.", "The atoms then move, by 2.3 amu^½ Å in mass-weighted distance, and give 1.14 eV to phonons, so the emission peaks at 1.63 eV. Of that relaxation, 0.35 eV is the correction for the cell's size, mostly for the ions' polarisation beyond it. The motion and its forces are only those within the cell. By the forces that set off that motion, the phonons' mean energy is 63 meV, and so the Huang–Rhys factor is 18. That makes the band 0.63 eV wide at half its height in the cold, and 0.69 eV at 300 K. The two states' parabolas cross 0.59 eV up, which is the classical barrier to capture without light. Any error in HSE06's gap passes into these energies. Stiff modes rule the phonons' mean energy, so the Huang–Rhys factor is a lower bound. This isn't the light of a transition within Ta's own d or f shells, which wasn't calculated. This hybrid's light, as it's calculated here, wasn't checked against measurement.", "Where Ta has a partly filled d or f shell, its levels are less sure, since its starting structures and spins come from semilocal functionals, and a hybrid too can misplace such a shell. At a charge of +5 the correction for the cell's size is 3.4 eV. It takes the charge as a point, and hasn't been tested here at so high a charge, so what rests on that state is less sure than usual.", "The charges +4 and +3 are stable by 0.12 eV at most, which is within this method's error, so they may not all be stable. HSE06 often makes so wide a gap too narrow, by a few tenths of an eV or, in the widest, by over 2 eV, so levels may lie further from one edge or both than is given, and one just inside the true gap may be missed."], "on DD-RSH-CAM": ["Our DFT code then relaxed the perfect cell and eight of the defect's structures in DD-RSH-CAM, on the same lattice. The perfect cell's atoms hardly moved. The valence-band top and the gap of 6.73 eV are DD-RSH-CAM's by our DFT code for the crystal's own cell, whose atoms were relaxed likewise, but on a k-mesh and with its symmetry kept. That narrowed the gap by 0.01 eV. The 4f electrons of Dy are held in the core, so any band edge, level or trapping that they would bring is left out. DD-RSH-CAM's share of exact exchange falls from 100% at short range to 25% at long range, which is the inverse of the crystal's electronic permittivity, and is half way between at 0.3 Å.", "At each structure's end our DFT code searched for a lower electronic state, with the net spin free. The atoms were held in that search, so it can miss a state that is lower only once they have moved. For the states that count it found none more than 0.03 eV lower.", "With r²SCAN, VASP also relaxed the states that are stable or nearly so in a larger supercell, of 160 atoms whose images lie 15.0 Å apart, and corrected them likewise. That changed their energies by −0.17 eV at +5, −0.16 eV at +4, +0.05 eV at +3, 0.00 eV at +2, −0.04 eV at +1, −0.02 eV at 0 and −0.04 eV at −1. DD-RSH-CAM wasn't run in that cell, and its energies at those charges are given the same changes. A still larger cell might move a level by up to as much again, either way. Any other charge takes the change of the nearest one that was repeated, or of that one's earlier structure where the larger cell chose another.", "As the Fermi level rises through the gap, the defect's charge seems to go from +5 to +4, then +3, then +2, then +1, then 0, then −1, then −3. (+5/+4) lies 3.66 eV above the valence-band top and 3.07 eV below the conduction-band bottom. (+4/+3) lies 3.85 eV above the valence-band top and 2.88 eV below the conduction-band bottom. (+3/+2) lies 4.05 eV above the valence-band top and 2.67 eV below the conduction-band bottom. (+2/+1) lies 5.29 eV above the valence-band top and 1.43 eV below the conduction-band bottom. (+1/0) lies 5.65 eV above the valence-band top and 1.08 eV below the conduction-band bottom. (0/−1) lies 6.10 eV above the valence-band top and 0.62 eV below the conduction-band bottom. (−1/−3) isn't settled: at a charge of −2, a further hole may well be held like the one before it, but this method can't show by how much. Whatever that state's energy, the charges −1 and −3 cross 6.53 eV above the valence-band top and 0.20 eV below the conduction-band bottom. The charge of −1 may not be stable at all, since the state at a charge of −2 may lie lower.", "That puts (+5/+4) 2.68 eV, (+4/+3) 2.37 eV, (+3/+2) 2.30 eV, (+2/+1) 1.25 eV, (+1/0) 0.93 eV and (0/−1) 0.43 eV below HSE06's conduction-band bottom.", "At a charge of +3, with two unpaired electrons and 59% of the atoms' spin on one Ta, it has 6 O at 2.12 Å. At a charge of +4, with one unpaired electron and 57% of the atoms' spin on one Ta, it has 6 O at 2.02 to 2.11 Å. At a charge of +2, with three unpaired electrons and 60% of the atoms' spin on one Ta, it has 6 O at 2.19 Å. At a charge of +5, it has 6 O at 1.97 to 2.03 Å, and one Dy atom has moved 0.8 Å away from it. At a charge of +1, with two unpaired electrons and 60% of the atoms' spin on one Ta, it has 6 O at 2.24 Å.", "The defect's own relaxation in DD-RSH-CAM gained 0.06 eV at +5, 0.05 eV at +4, 0.03 eV at +3, 0.02 eV at +2, 0.01 eV at +1, 0.01 eV at 0, 0.01 eV at −1 and 0.03 eV at −3.", "At a charge of +4 the defect can capture a hole from the valence-band top, which frees 3.66 eV. The atoms then move, by 2.3 amu^½ Å in mass-weighted distance, and give 1.19 eV to phonons, so the emission peaks at 2.47 eV. Of that relaxation, 0.33 eV is the correction for the cell's size, mostly for the ions' polarisation beyond it. The motion and its forces are only those within the cell. By the forces that set off that motion, the phonons' mean energy is 67 meV, and so the Huang–Rhys factor is 18. That makes the band 0.66 eV wide at half its height in the cold, and 0.71 eV at 300 K. The two states' parabolas cross 1.3 eV up, which is the classical barrier to capture without light. Any error in DD-RSH-CAM's gap passes into these energies. Stiff modes rule the phonons' mean energy, so the Huang–Rhys factor is a lower bound. This isn't the light of a transition within Ta's own d or f shells, which wasn't calculated. This hybrid's light, as it's calculated here, wasn't checked against measurement.", "Where Ta has a partly filled d or f shell, its levels are less sure, since its starting structures and spins come from semilocal functionals, and a hybrid too can misplace such a shell. At a charge of +5 the correction for the cell's size is 3.5 eV. It takes the charge as a point, and hasn't been tested here at so high a charge, so what rests on that state is less sure than usual.", "The charges +4 and +3 are stable by 0.10 eV at most, which is within this method's error, so they may not all be stable. In our tests on oxides of Zn, Cd or main-group metals, DD-RSH-CAM's gap was usually wider than the measured one, in nine of them by 0.7 eV on average. So this gap may be too wide, and levels may lie nearer one edge or both than is given."]}, "run_times": ["HSE06 single point, with a search for lower states, in our DFT code, 2 runs (80 to 81 atoms): 227 to 390 s each on 8 vCPUs (AMD EPYC).", "HSE06 relaxation, with a search for lower states, in our DFT code, 10 runs (80 to 81 atoms): 262 to 11,035 s each on 8 vCPUs (AMD EPYC, Intel Xeon).", "HSE06 band edges of the host in our DFT code (40 atoms): 62 s on 16 vCPUs (AMD EPYC).", "HSE06 relaxation of the host's own cell in our DFT code (40 atoms): 125 s on 8 vCPUs (AMD EPYC).", "HSE06 band edges of the host in our DFT code (40 atoms): 200 s on 8 vCPUs (Intel Xeon).", "DD-RSH-CAM single point, with a search for lower states, in our DFT code, 2 runs (80 to 81 atoms): 368 to 574 s each on 8 vCPUs (AMD EPYC, Intel Xeon).", "DD-RSH-CAM relaxation, with a search for lower states, in our DFT code, 10 runs (80 to 81 atoms): 232 to 10,913 s each on 8 vCPUs (AMD EPYC, Intel Xeon).", "DD-RSH-CAM band edges of the host in our DFT code (40 atoms): 78 s on 16 vCPUs (AMD EPYC).", "DD-RSH-CAM relaxation of the host's own cell in our DFT code (40 atoms): 244 s on 8 vCPUs (AMD EPYC).", "DD-RSH-CAM band edges of the host in our DFT code (40 atoms): 572 s on 8 vCPUs (Intel Xeon).", "HSE06 single point of a reference in our DFT code (1 atoms): 27 s on 8 vCPUs (AMD EPYC).", "r²SCAN single point, with a search for lower states, in our DFT code, 8 runs (80 to 81 atoms): 53 to 903 s each on 8 vCPUs (AMD EPYC, Intel Xeon).", "r²SCAN single point of a reference in our DFT code (1 atoms): 4 s on 8 vCPUs (AMD EPYC).", "G₀W₀ of the host in our DFT code (40 atoms): 27 s on 16 vCPUs (Intel Xeon).", "G₀W₀ of a doped supercell in our DFT code, 2 runs (81 atoms): 99 to 118 s each on 16 vCPUs (AMD EPYC, Intel Xeon)."]}